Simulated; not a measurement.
{"formula": "Sc8As4S3", "space_group": "C2/m", "property": "surface energy and work function", "of": {"face": "(0 0 1)", "terminations": ["Sc4As3, with Sc4AsS3 at 2.67 Å beneath it as cut", "Sc4AsS3, with Sc4As3 at 2.67 Å beneath it as cut"]}, "method": {"name": "r²SCAN on a slab", "program": "dft", "known_error": "In our r²SCAN tests, work functions were 0.2 eV too low on average and up to 0.7 (37 faces of 16 crystals), and five elements' mean surface energies within 21% of measurement; compounds' are untested."}, "notes": ["The surface stress is rough: in our test on one face of a metal, it went from 0.8 to 1.9 N/m with the mesh and the thickness.", "The cut breaks 7.1 Sc–As (2.64 to 2.69 Å) and 5.3 Sc–S (2.65 to 2.67 Å) bonds per nm², for the two new faces together.", "The slab's two sides differ, so its energy and stress are their means, and any pair of numbers is in the order of the terminations.", "The slab is bare and stoichiometric. A learned potential (PET-OMat) chose its cut and starting positions, from which r²SCAN relaxed it, with its middle held. A reconstruction may have been missed, and no other thickness was tried."], "values": {"mean_surface_energy_J_per_m2": 0.69, "work_function_eV": [3.59, 3.07], "mean_tensile_surface_stress_averaged_over_directions_N_per_m": 1.7, "outer_atoms_move_out_from_slab_middle_A": [{"Sc": -0.15, "As": {"least": 0.09, "greatest": 0.24}}, {"Sc": {"least": -0.4, "greatest": -0.09}, "S": 0.08, "As": 0.24}]}, "structure": {"cell": {"a": 10.638, "b": 10.65, "c": 7.512, "beta": 134.74}, "sites": [["Sc", "4g", 0, 0.2493, 0], ["Sc", "4h", 0, 0.25, 0.5], ["Sc", "4i", 0.2456, 0, 0.4945], ["Sc", "4i", 0.2488, 0, 0.9966], ["As", "2a", 0, 0, 0], ["As", "2d", 0, 0.5, 0.5], ["As", "4e", 0.25, 0.25, 0], ["S", "2c", 0, 0, 0.5], ["S", "4f", 0.25, 0.25, 0.5]], "relaxed_in": "r²SCAN", "starting_structure": "a calculated one from the Alexandria database", "slab": {"atoms": 30, "thickness_A": 10.7, "surface_cell": {"a": 7.53, "b": 7.53, "gamma": 90.1}}}, "ground_state": {"method": "r²SCAN", "program": "dft", "energy_above_hull_meV_per_atom": 39, "magnetic_order": "none"}, "run_times": {"this_property": ["The learned potential PET-OMat, first guess at the structure, which DFT may not use (15 atoms): 8 s on 4 vCPUs (Intel Xeon).", "The learned potential PET-OMat, screening and relaxations of candidate slabs, 3 runs (at most 112 atoms): from 38 s (1 face) to 2.0 min (12 faces) on 16 vCPUs, summing to 3.4 min.", "r²SCAN relaxation in a fixed cell, 2 runs (30 atoms, 25 k-points, cell with vacuum): 80 s (6 steps) and 90 s (4 steps) on 4 vCPUs (AMD EPYC 9R45).", "r²SCAN relaxation in a fixed cell (30 atoms, 25 k-points, cell with vacuum, 7 steps): 62 s on 16 vCPUs (AMD EPYC).", "r²SCAN single point, 4 runs: from 2.2 min to 9.9 min (both of those: 30 atoms, 64 k-points, cell with vacuum) on 4 vCPUs, summing to 18 min.", "r²SCAN single point, 2 runs: 55 s (15 atoms, 704 k-points) and 2.6 min (30 atoms, 64 k-points, cell with vacuum) on 16 vCPUs.", "Together these used 3.5 vCPU-hours.", "These runs were for 3 cuts of its faces together."]}}